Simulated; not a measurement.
{"material": "ScAu on H-terminated diamond(111)", "family": "contacts to diamond", "design": {"semiconductor": "diamond", "face": "(111)", "contact": "ScAu", "termination": "H"}, "name": "ScAu on H-terminated diamond(111)", "semiconductor": "diamond", "semiconductor_face": "(111)", "contact": "ScAu", "contact_structure": "relaxed from COD 1510291", "contact_space_group": "Pm-3m", "spin": "none, so any magnetic order is left out", "terminating_element": "H", "segregated_element": null, "method": "Periodic cells of alternating semiconductor and contact, each with two interfaces and its own orientation of the contact, which takes the strain. The learned potential PET-MAD chose each cell's endings and arrangement. Our DFT code then relaxed all but the semiconductor's middle in r²SCAN (PAW, 480 eV). A barrier joins r²SCAN's Fermi level to the bulk's HSE06 band edges through the electrostatic potential in that middle, with spin–orbit coupling in the valence edge. It and the interface energy are means of the cell's two interfaces. The interface energy is against the bulk semiconductor and the strained contact, whose strain energy is the learned potential's, at the chemical potentials given, which are in the middle of any range that is left free, and against the pure element for any added atoms. That with no reservoir has each cell at the potentials that favour it least, of those that the two crystals allow. A relaxation has settled once its forces are under 0.12 eV/Å and the next step promises under 0.03 eV, or once they are under 0.35 eV/Å and two steps have gained under 0.03 eV.", "check_against_measurements": {"summary": "This method failed its comparison with measurements on such contacts. Against published hole barriers of 38 contacts on bare or terminated diamond, it was 0.62 eV off (root mean square), and 0.31 eV too high on average. The difference between two contacts or terminations was 0.66 eV off, which ties with the 0.67 eV of predicting none. Compounds and interface energies are unchecked. That comparison came before terminated faces were made to keep their order, and a rerun of most of those cases was no better. The calculated gap is 5.30 eV, against a measured 5.47 (as quoted by Baumann and Nemanich, Journal of Applied Physics 83, 2072, 1998). So these values are this method's, and aren't known to be a real contact's.", "properties": {}}, "notes": ["every interface is clean and at 0 K; the search lets the outer 3 to 4 Å of each crystal mix, which for a reactive metal can take up most or all of the contact, as that may be only 11 Å thick", "the search is short and can miss the lowest arrangement, and the barriers have no image lowering or band bending", "the k-mesh is shifted to leave out the zone's centre, so states at a band's very edge aren't sampled; a negative barrier means that the Fermi level lies in the band, and its size is rough", "VASP supplied the band edges' small steps from the k-mesh to the true extrema, and the spin–orbit shift", "each face has one terminating atom for each of its outer atoms, and the search favoured arrangements that keep that layer on it under the contact"], "electron_barrier_eV": 4.11, "hole_barrier_eV": 1.18, "hse06_band_gap_eV": 5.3, "interface_energy_J_per_m2": 0.15, "interface_energy_with_no_reservoir_J_per_m2": 0.47, "values_are": "means over the cells", "cells_without_a_result": 0, "barrier_standard_error_eV": 0.1, "barrier_standard_error_is": "from the 0.14 eV by which such a contact's cells usually scatter", "chemical_potentials_against_the_elements_eV": {"C": 0.0, "Sc": -0.88, "Au": -0.88}, "cells": [{"contact_face": "(111)", "contact_strains_percent": [5.2, 5.2], "area_angstrom2": 22.0, "formula": "C88H8Au7Sc6", "electron_barrier_eV": 4.11, "hole_barrier_eV": 1.19, "interface_energy_J_per_m2": 0.15, "k_mesh": [6, 6, 1], "largest_force_eV_per_angstrom": 0.167, "relaxation_settled": true, "thickest_mixed_layer_angstrom": 0.0, "contact_atoms": 13, "contact_atoms_over_3.6_angstrom_from_the_semiconductors": 11, "structure_from_the_learned_potential": {"lattice_angstrom": [[5.035, 0.0, 0.0], [-2.518, 4.361, 0.0], [-0.006, 1.414, 38.597]], "species": ["Sc", "Au", "Sc", "Au", "H", "H", "H", "H", "C", "C", "C", "C", "C", "C", "C", "C", "C", "C", "C", "C", "C", "C", "C", "C", "C", "C", "C", "C", "C", "C", "C", "C", "C", "C", "C", "C", "C", "C", "C", "C", "C", "C", "C", "C", "C", "C", "C", "C", "C", "C", "C", "C", "C", "C", "C", "C", "C", "C", "C", "C", "C", "C", "C", "C", "C", "C", "C", "C", "C", "C", "C", "C", "C", "C", "C", "C", "C", "C", "C", "C", "C", "C", "C", "C", "C", "C", "C", "C", "C", "C", "C", "C", "C", "C", "C", "C", "H", "H", "H", "H", "Au", "Sc", "Au", "Sc", "Au", "Sc", "Au", "Sc", "Au"], "cartesian_positions_angstrom": [[2.524, 4.372, -16.515], [2.52, 1.46, -15.392], [0.008, 2.914, -14.626], [-2.515, 4.369, -13.936], [-1.267, 2.179, -11.611], [2.518, 4.367, -11.606], [1.273, 2.18, -11.609], [2.523, 0.001, -11.609], [-1.256, 2.182, -10.507], [0.002, 4.362, -10.505], [1.263, 2.183, -10.505], [-2.516, 4.364, -10.495], [0.003, 2.908, -10.019], [2.523, 2.909, -10.02], [1.262, 0.728, -10.018], [3.778, 0.729, -10.021], [-0.002, 2.907, -8.472], [1.256, 0.728, -8.47], [2.517, 2.904, -8.472], [3.775, 0.725, -8.473], [-1.26, 3.634, -7.958], [2.517, 1.451, -7.958], [1.259, 3.632, -7.958], [-0.003, 1.452, -7.961], [-1.255, 3.634, -6.417], [2.524, 1.453, -6.418], [1.262, 3.637, -6.42], [0.006, 1.454, -6.422], [-1.253, 2.178, -5.906], [-2.515, 4.362, -5.903], [1.265, 2.183, -5.908], [2.522, 0.002, -5.904], [2.517, 4.361, -4.363], [3.775, 2.18, -4.365], [1.259, 2.18, -4.366], [2.518, -0.004, -4.365], [1.26, 0.724, -3.852], [-0.001, 2.904, -3.849], [3.776, 0.725, -3.851], [2.518, 2.907, -3.848], [1.259, 0.727, -2.313], [0.0, 2.907, -2.313], [3.777, 0.727, -2.313], [2.518, 2.907, -2.313], [2.518, 1.454, -1.799], [1.259, 3.634, -1.799], [0.0, 1.454, -1.799], [-1.259, 3.634, -1.799], [2.518, 1.454, -0.257], [1.259, 3.634, -0.257], [0.0, 1.454, -0.257], [-1.259, 3.634, -0.257], [-1.259, 2.18, 0.257], [-2.518, 4.361, 0.257], [1.259, 2.18, 0.257], [0.0, 4.361, 0.257], [-1.259, 2.18, 1.799], [-2.518, 4.361, 1.799], [1.259, 2.18, 1.799], [0.0, 4.361, 1.799], [0.0, 2.907, 2.313], [1.259, 0.727, 2.313], [2.518, 2.907, 2.313], [3.777, 0.727, 2.313], [0.003, 2.912, 3.851], [1.259, 0.729, 3.85], [2.521, 2.91, 3.852], [3.776, 0.73, 3.848], [2.518, 1.454, 4.365], [-1.257, 3.637, 4.362], [1.262, 3.639, 4.364], [-0.001, 1.457, 4.362], [-1.262, 3.636, 5.9], [2.517, 1.456, 5.907], [1.259, 3.635, 5.904], [-0.003, 1.458, 5.903], [1.257, 2.182, 6.415], [2.518, 4.365, 6.415], [-0.002, 4.36, 6.414], [-1.26, 2.185, 6.417], [2.517, 0.004, 7.954], [0.001, 0.003, 7.956], [1.26, 2.184, 7.953], [-1.254, 2.186, 7.956], [3.776, 0.731, 8.465], [1.259, 0.732, 8.469], [2.52, 2.909, 8.466], [0.004, 2.911, 8.47], [3.778, 0.726, 10.013], [1.261, 0.729, 10.016], [2.518, 2.908, 10.014], [-0.001, 2.912, 10.018], [-1.261, 3.635, 10.495], [-0.0, 1.458, 10.49], [2.52, 1.456, 10.497], [1.26, 3.633, 10.498], [-1.247, 3.64, 11.599], [2.518, 1.454, 11.601], [1.26, 3.627, 11.602], [-0.008, 1.459, 11.601], [-0.003, 1.438, 13.931], [2.522, 2.886, 14.619], [0.0, 4.342, 15.401], [0.001, 1.428, 16.512], [2.507, 2.887, 17.428], [0.004, 4.333, 18.299], [0.008, 1.423, 19.297], [2.522, 2.879, 20.296], [-0.005, 4.343, 21.158]]}, "structure_relaxed_in_r2scan": {"lattice_angstrom": [[5.035, 0.0, 0.0], [-2.518, 4.361, 0.0], [-0.064, 1.432, 38.637]], "species": ["Sc", "Au", "Sc", "Au", "H", "H", "H", "H", "C", "C", "C", "C", "C", "C", "C", "C", "C", "C", "C", "C", "C", "C", "C", "C", "C", "C", "C", "C", "C", "C", "C", "C", "C", "C", "C", "C", "C", "C", "C", "C", "C", "C", "C", "C", "C", "C", "C", "C", "C", "C", "C", "C", "C", "C", "C", "C", "C", "C", "C", "C", "C", "C", "C", "C", "C", "C", "C", "C", "C", "C", "C", "C", "C", "C", "C", "C", "C", "C", "C", "C", "C", "C", "C", "C", "C", "C", "C", "C", "C", "C", "C", "C", "C", "C", "C", "C", "H", "H", "H", "H", "Au", "Sc", "Au", "Sc", "Au", "Sc", "Au", "Sc", "Au"], "cartesian_positions_angstrom": [[2.551, 4.389, -16.568], [2.542, 1.457, -15.497], [0.035, 2.913, -14.604], [-2.497, 4.373, -14.011], [-1.264, 2.179, -11.617], [2.522, 4.36, -11.621], [1.27, 2.179, -11.618], [2.522, 0.009, -11.615], [-1.255, 2.182, -10.512], [0.004, 4.362, -10.51], [1.262, 2.183, -10.513], [-2.514, 4.362, -10.511], [0.004, 2.909, -10.026], [2.521, 2.91, -10.027], [1.261, 0.728, -10.028], [3.781, 0.728, -10.027], [0.005, 2.908, -8.476], [1.263, 0.73, -8.478], [2.52, 2.908, -8.477], [3.78, 0.729, -8.477], [-1.256, 3.636, -7.966], [2.522, 1.456, -7.965], [1.263, 3.637, -7.964], [0.003, 1.454, -7.965], [-1.257, 3.635, -6.423], [2.52, 1.454, -6.424], [1.26, 3.636, -6.422], [0.002, 1.454, -6.424], [-1.257, 2.18, -5.91], [-2.516, 4.362, -5.908], [1.261, 2.181, -5.91], [2.518, 0.002, -5.908], [2.52, 4.363, -4.367], [3.78, 2.181, -4.367], [1.26, 2.181, -4.367], [2.52, 0.002, -4.366], [1.261, 0.727, -3.853], [0.002, 2.909, -3.853], [3.779, 0.728, -3.854], [2.521, 2.909, -3.854], [1.259, 0.727, -2.313], [0.0, 2.907, -2.313], [3.777, 0.727, -2.313], [2.518, 2.907, -2.313], [2.518, 1.454, -1.799], [1.259, 3.634, -1.799], [0.0, 1.454, -1.799], [-1.259, 3.634, -1.799], [2.518, 1.454, -0.257], [1.259, 3.634, -0.257], [0.0, 1.454, -0.257], [-1.259, 3.634, -0.257], [-1.259, 2.18, 0.257], [-2.518, 4.361, 0.257], [1.259, 2.18, 0.257], [0.0, 4.361, 0.257], [-1.259, 2.18, 1.799], [-2.518, 4.361, 1.799], [1.259, 2.18, 1.799], [0.0, 4.361, 1.799], [0.0, 2.907, 2.313], [1.259, 0.727, 2.313], [2.518, 2.907, 2.313], [3.777, 0.727, 2.313], [-0.002, 2.907, 3.854], [1.258, 0.724, 3.854], [2.518, 2.907, 3.854], [3.776, 0.725, 3.853], [2.517, 1.452, 4.365], [-1.26, 3.633, 4.369], [1.258, 3.632, 4.366], [-0.0, 1.452, 4.364], [-1.258, 3.634, 5.91], [2.519, 1.452, 5.908], [1.259, 3.633, 5.908], [-0.0, 1.455, 5.907], [1.26, 2.18, 6.421], [2.518, 4.361, 6.421], [0.001, 4.36, 6.424], [-1.259, 2.181, 6.422], [2.518, -0.001, 7.967], [-0.001, -0.002, 7.964], [1.258, 2.18, 7.962], [-1.26, 2.179, 7.964], [3.776, 0.726, 8.475], [1.258, 0.727, 8.473], [2.517, 2.905, 8.477], [-0.0, 2.905, 8.475], [3.776, 0.726, 10.024], [1.26, 0.726, 10.023], [2.518, 2.908, 10.028], [0.002, 2.909, 10.025], [-1.258, 3.634, 10.51], [0.0, 1.454, 10.502], [2.517, 1.454, 10.513], [1.26, 3.635, 10.515], [-1.252, 3.636, 11.616], [2.516, 1.449, 11.618], [1.254, 3.636, 11.621], [0.0, 1.455, 11.614], [0.023, 1.424, 14.025], [2.528, 2.883, 14.615], [0.024, 4.323, 15.514], [-0.01, 1.46, 16.582], [2.456, 2.97, 17.387], [-0.008, 4.346, 18.372], [0.042, 1.341, 19.325], [2.514, 2.883, 20.281], [-0.024, 4.393, 21.255]]}}, {"contact_face": "(111)", "contact_strains_percent": [5.2, 5.2], "area_angstrom2": 22.0, "formula": "C80H8Au7Sc6", "electron_barrier_eV": 4.12, "hole_barrier_eV": 1.18, "interface_energy_J_per_m2": 0.15, "k_mesh": [6, 6, 1], "largest_force_eV_per_angstrom": 0.188, "relaxation_settled": true, "thickest_mixed_layer_angstrom": 0.0, "contact_atoms": 13, "contact_atoms_over_3.6_angstrom_from_the_semiconductors": 11, "structure_from_the_learned_potential": {"lattice_angstrom": [[5.035, 0.0, 0.0], [-2.518, 4.361, 0.0], [1.252, 0.7, 36.547]], "species": ["Sc", "Au", "Sc", "Au", "H", "H", "H", "H", "C", "C", "C", "C", "C", "C", "C", "C", "C", "C", "C", "C", "C", "C", "C", "C", "C", "C", "C", "C", "C", "C", "C", "C", "C", "C", "C", "C", "C", "C", "C", "C", "C", "C", "C", "C", "C", "C", "C", "C", "C", "C", "C", "C", "C", "C", "C", "C", "C", "C", "C", "C", "C", "C", "C", "C", "C", "C", "C", "C", "C", "C", "C", "C", "C", "C", "C", "C", "C", "C", "C", "C", "C", "C", "C", "C", "C", "C", "C", "C", "H", "H", "H", "H", "Au", "Sc", "Au", "Sc", "Au", "Sc", "Au", "Sc", "Au"], "cartesian_positions_angstrom": [[1.262, 2.178, -16.516], [3.776, 0.724, -15.397], [-1.257, 3.633, -14.625], [1.257, 2.184, -13.935], [-0.001, 0.013, -11.611], [-1.249, 2.177, -11.611], [2.52, 0.007, -11.607], [1.254, 2.176, -11.608], [-0.001, 0.006, -10.507], [-1.257, 2.183, -10.507], [2.517, 0.005, -10.502], [1.258, 2.182, -10.498], [-0.001, 2.91, -10.018], [2.52, 2.91, -10.026], [3.776, 0.733, -10.024], [1.259, 0.73, -10.02], [2.521, 2.909, -8.485], [0.0, 2.91, -8.472], [3.778, 0.731, -8.48], [1.26, 0.729, -8.475], [2.519, 1.457, -7.964], [0.0, 1.457, -7.963], [1.261, 3.635, -7.965], [-1.258, 3.634, -7.964], [2.522, 1.46, -6.424], [-0.003, 1.454, -6.416], [1.258, 3.634, -6.425], [-1.263, 3.633, -6.422], [3.775, 2.183, -5.905], [1.262, 2.184, -5.911], [5.029, -0.003, -5.908], [2.518, 0.002, -5.912], [3.776, 2.182, -4.372], [-0.001, 0.002, -4.369], [1.258, 2.182, -4.369], [2.516, 0.002, -4.368], [1.259, 0.729, -3.862], [-0.001, 2.91, -3.86], [3.772, 0.728, -3.856], [2.517, 2.907, -3.85], [1.259, 0.727, -2.313], [0.0, 2.907, -2.313], [3.777, 0.727, -2.313], [2.518, 2.907, -2.313], [2.518, 1.454, -1.799], [1.259, 3.634, -1.799], [0.0, 1.454, -1.799], [-1.259, 3.634, -1.799], [2.518, 1.454, -0.257], [1.259, 3.634, -0.257], [0.0, 1.454, -0.257], [-1.259, 3.634, -0.257], [-1.259, 2.18, 0.257], [-2.518, 4.361, 0.257], [1.259, 2.18, 0.257], [0.0, 4.361, 0.257], [-1.259, 2.18, 1.799], [-2.518, 4.361, 1.799], [1.259, 2.18, 1.799], [0.0, 4.361, 1.799], [0.0, 2.907, 2.313], [1.259, 0.727, 2.313], [2.518, 2.907, 2.313], [3.777, 0.727, 2.313], [-0.005, 2.908, 3.855], [1.256, 0.728, 3.86], [2.519, 2.909, 3.854], [3.775, 0.731, 3.856], [-0.002, 1.455, 4.369], [2.516, 1.456, 4.368], [1.259, 3.636, 4.37], [-1.262, 3.636, 4.369], [-0.002, 1.459, 5.905], [1.253, 3.637, 5.914], [-1.259, 3.64, 5.906], [2.512, 1.454, 5.911], [0.0, 0.004, 6.422], [1.254, 2.182, 6.425], [-0.006, 4.362, 6.424], [3.773, 2.187, 6.416], [5.031, 0.004, 7.97], [1.253, 2.183, 7.97], [2.514, 0.002, 7.971], [3.775, 2.182, 7.969], [2.513, 2.908, 8.444], [3.772, 0.728, 8.45], [1.257, 0.731, 8.456], [-0.001, 2.91, 8.451], [2.52, 2.904, 9.555], [3.77, 0.732, 9.553], [1.264, 0.727, 9.56], [-0.003, 2.906, 9.555], [2.52, 2.891, 11.882], [0.002, 1.431, 12.569], [-0.002, 4.341, 13.352], [2.514, 2.884, 14.462], [-0.012, 1.439, 15.38], [-0.002, 4.335, 16.248], [2.519, 2.878, 17.247], [-0.002, 1.426, 18.244], [-0.005, 4.343, 19.11]]}, "structure_relaxed_in_r2scan": {"lattice_angstrom": [[5.035, 0.0, 0.0], [-2.518, 4.361, 0.0], [1.294, 0.691, 36.574]], "species": ["Sc", "Au", "Sc", "Au", "H", "H", "H", "H", "C", "C", "C", "C", "C", "C", "C", "C", "C", "C", "C", "C", "C", "C", "C", "C", "C", "C", "C", "C", "C", "C", "C", "C", "C", "C", "C", "C", "C", "C", "C", "C", "C", "C", "C", "C", "C", "C", "C", "C", "C", "C", "C", "C", "C", "C", "C", "C", "C", "C", "C", "C", "C", "C", "C", "C", "C", "C", "C", "C", "C", "C", "C", "C", "C", "C", "C", "C", "C", "C", "C", "C", "C", "C", "C", "C", "C", "C", "C", "C", "H", "H", "H", "H", "Au", "Sc", "Au", "Sc", "Au", "Sc", "Au", "Sc", "Au"], "cartesian_positions_angstrom": [[1.245, 2.218, -16.588], [3.78, 0.7, -15.521], [-1.264, 3.627, -14.622], [1.266, 2.164, -14.031], [-0.008, 0.003, -11.62], [-1.26, 2.171, -11.619], [2.519, 0.001, -11.62], [1.255, 2.176, -11.618], [-0.003, -0.002, -10.515], [-1.262, 2.178, -10.513], [2.514, -0.001, -10.515], [1.257, 2.178, -10.506], [-0.003, 2.906, -10.027], [2.516, 2.906, -10.025], [3.774, 0.725, -10.027], [1.255, 0.723, -10.025], [2.52, 2.907, -8.475], [0.001, 2.908, -8.476], [3.778, 0.726, -8.476], [1.26, 0.725, -8.474], [2.518, 1.454, -7.964], [0.002, 1.455, -7.965], [1.26, 3.632, -7.964], [-1.257, 3.632, -7.966], [2.522, 1.456, -6.421], [0.003, 1.456, -6.422], [1.26, 3.635, -6.422], [-1.256, 3.635, -6.423], [3.781, 2.183, -5.906], [1.262, 2.181, -5.907], [5.038, 0.001, -5.911], [2.52, 0.002, -5.907], [3.778, 2.182, -4.366], [0.002, -0.0, -4.37], [1.261, 2.182, -4.365], [2.518, 0.001, -4.365], [1.259, 0.728, -3.855], [0.002, 2.908, -3.854], [3.779, 0.727, -3.855], [2.52, 2.909, -3.852], [1.259, 0.727, -2.313], [0.0, 2.907, -2.313], [3.777, 0.727, -2.313], [2.518, 2.907, -2.313], [2.518, 1.454, -1.799], [1.259, 3.634, -1.799], [0.0, 1.454, -1.799], [-1.259, 3.634, -1.799], [2.518, 1.454, -0.257], [1.259, 3.634, -0.257], [0.0, 1.454, -0.257], [-1.259, 3.634, -0.257], [-1.259, 2.18, 0.257], [-2.518, 4.361, 0.257], [1.259, 2.18, 0.257], [0.0, 4.361, 0.257], [-1.259, 2.18, 1.799], [-2.518, 4.361, 1.799], [1.259, 2.18, 1.799], [0.0, 4.361, 1.799], [0.0, 2.907, 2.313], [1.259, 0.727, 2.313], [2.518, 2.907, 2.313], [3.777, 0.727, 2.313], [-0.0, 2.907, 3.854], [1.257, 0.729, 3.854], [2.516, 2.907, 3.855], [3.776, 0.729, 3.854], [-0.001, 1.454, 4.369], [2.517, 1.453, 4.369], [1.257, 3.636, 4.369], [-1.259, 3.636, 4.367], [0.001, 1.453, 5.911], [1.258, 3.635, 5.91], [-1.258, 3.636, 5.91], [2.516, 1.452, 5.911], [-0.001, -0.001, 6.424], [1.258, 2.182, 6.425], [0.0, 4.36, 6.426], [3.776, 2.181, 6.422], [5.035, -0.001, 7.974], [1.259, 2.179, 7.976], [2.519, -0.001, 7.977], [3.777, 2.179, 7.973], [2.518, 2.905, 8.458], [3.777, 0.726, 8.466], [1.259, 0.726, 8.464], [-0.0, 2.906, 8.464], [2.516, 2.905, 9.568], [3.771, 0.721, 9.572], [1.266, 0.724, 9.569], [0.003, 2.911, 9.569], [2.504, 2.889, 11.944], [-0.001, 1.429, 12.535], [-0.015, 4.33, 13.428], [2.527, 2.908, 14.5], [0.038, 1.486, 15.31], [0.02, 4.321, 16.286], [2.527, 2.754, 17.242], [0.009, 1.427, 18.194], [-0.01, 4.434, 19.179]]}}], "notes_on_the_results": {"notes": ["the search could add or remove atoms at the chemical potentials given, as if from a reservoir, and the interface energy includes what that gained; had the two crystals been their only source, with pure elements left over, the same cells would give 0.47 J/m², or less if those elements reacted in turn"]}, "run_times": ["structure search with the learned potential PET-MAD, 2 runs (101 to 109 atoms): 974 to 1,153 s each on 16 vCPUs (AMD EPYC).", "r²SCAN relaxation in our DFT code, 2 runs (101 to 109 atoms): 216 to 295 s each on 16 vCPUs (Intel Xeon).", "r²SCAN single point in our DFT code, 2 runs (101 to 109 atoms): 183 to 319 s each on 16 vCPUs (Intel Xeon)."]}